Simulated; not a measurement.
{"formula": "SrB2O4", "space_group": "Pbcn", "property": "band gap", "method": {"name": "HSE06, without phonons or spin–orbit coupling, but for the values that name the coupling", "program": "dft"}, "notes": ["Coordinates of k are in the reciprocal axes of the conventional cell.", "The remaining notes are on the crystal's structure and ground state.", "A real form can lie above another if it is made at high pressure or temperature. DFT can also misrank two forms, as r²SCAN puts rutile above anatase, and hcp Co above bcc."], "values": {"band_gap_eV": 6.83, "gap_type": "indirect", "valence_top_at": "zone-boundary point k = (0, 0.5, 0)", "conduction_bottom_at": "Γ", "least_direct_gap_eV": 6.94, "least_direct_gap_at": "Γ", "band_gap_with_spin_orbit_eV": 6.83}, "structure": {"cell": {"a": 12.033, "b": 4.343, "c": 6.583}, "sites": [["Sr", "4c", 0, 0.2383, 0.25], ["B", "8d", 0.1943, 0.3307, 0.6261], ["O", "8d", 0.0909, 0.2364, 0.5944], ["O", "8d", 0.2112, 0.3502, 0.147]], "relaxed_in": "r²SCAN", "starting_structure": "a measured one from the Crystallography Open Database"}, "ground_state": {"method": "r²SCAN", "program": "dft", "energy_above_hull_meV_per_atom": 7, "band_gap_eV": 5.64, "magnetic_order": "none"}, "notes_on_the_results": {"notes": ["Spin–orbit coupling doesn't change the gap in r²SCAN on this structure, and so is taken not to change HSE06's.", "The remaining notes are on the crystal's structure and ground state.", "The crystal lies 7 meV per atom above another structure of this formula, one built by analogy with a form of SrB₂S₄, in space group P2_1/c."], "on_the_method": {"known_error": "In our tests on 19 crystals other than halides to which it gave over 6 eV, HSE06 missed the measured gap, mostly an edge of absorption, by 0.65 eV on average, and was usually too narrow."}}, "run_times": {"this_property": ["HSE06 single point with band energies (28 atoms, 30 k-points, bands at 1 k-point): 56 s on 16 vCPUs (AMD EPYC).", "r²SCAN+SOC single point with band energies (28 atoms, 24 k-points, with a search for the band edges): 7.0 min on 16 vCPUs (AMD EPYC).", "Together these used 2.1 vCPU-hours.", "Of these, the runs added for a study of the band edges with spin–orbit coupling used 1.9 vCPU-hours."]}}